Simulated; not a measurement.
{"formula": "BaNiPdSb2", "space_group": "I-4m2", "property": "orbital make-up of the electronic states", "method": {"name": "r²SCAN, with Löwdin's projections of the states", "program": "our DFT code", "known_error": "In our tests on 61 crystals, our DFT code and VASP agreed within 0.05 eV on a centre and 1 point on a share nine times in ten, but another choice of orbitals often changes a share by 10 to 60% of itself, and typically moves a centre by 0.1 eV, or by 0.3 for an early metal's d and 0.7 for a metal's p."}, "notes": ["Our DFT code projects the states on free atoms' orbitals, made orthogonal by Löwdin's method, and our own script averages over energy, so counts and shares are approximate.", "A shell's centre is the mean energy of the middle 80% of its filled states, over all its element's atoms, and its marks are the means around their 10% and 90% points. Its count includes its share of the bonds, so a formally empty shell has one too.", "Energies are from the Fermi level, and states are counted down to −12 eV, or −17 for Ba 5p, Sb 5s and Sb 5p. A shell may have gaps between its marks, so its centre is a mean and needn't be a level. Weight in a distant band can pull a mark far out, and the centre too.", "Densities of states are of both spins, and are converged to about 5%, except beside narrow peaks and in dips. Those at the Fermi level are averaged over about 0.1 eV, so beside a steep edge they take in its tail.", "The rest of the states lies in shells that aren't named, such as most elements' outer s, or in no orbital, as between the atoms. Most metals' empty p shells aren't projected on, so their neighbours' counts and shares take in part of that weight.", "The empty d shell of Ba is projected on for the shares, and not for the counts.", "The d shell of Ba is wide enough to take in part of the neighbours' states, so its weight at the Fermi level can be too high.", "These states are calculated without spin–orbit coupling, which would split Ba 5p and Sb 5p."], "structure": {"cell": {"a": 4.647, "c": 11.127}, "sites": [["Ba", "2a", 0, 0, 0], ["Ni", "2c", 0, 0.5, 0.25], ["Pd", "2d", 0, 0.5, 0.75], ["Sb", "4e", 0, 0, 0.3591]], "relaxed_in": "r²SCAN", "starting_structure": "a calculated one from the Alexandria database"}, "values": {"filled_shells": {"Ba 5p": {"electrons_per_atom": 6.0, "centre_eV": -13.59, "lower_mark_eV": -13.8, "upper_mark_eV": -12.9}, "Ni 3d": {"electrons_per_atom": 9.0, "centre_eV": -1.46, "lower_mark_eV": -2.6, "upper_mark_eV": -0.6}, "Pd 4d": {"electrons_per_atom": 9.4, "centre_eV": -3.39, "lower_mark_eV": -4.7, "upper_mark_eV": -1.7}, "Sb 5s": {"electrons_per_atom": 1.7, "centre_eV": -9.77, "lower_mark_eV": -10.8, "upper_mark_eV": -5.1}, "Sb 5p": {"electrons_per_atom": 3.8, "centre_eV": -3.26, "lower_mark_eV": -5.4, "upper_mark_eV": -0.7}}, "states_at_the_fermi_level_per_eV_per_atom": 0.47, "mean_states_per_eV_per_atom_in_ranges_from_the_fermi_level": {"−1.5 to 0 eV": 1.08, "−0.3 to 0 eV": 0.59, "0 to 0.3 eV": 0.44, "0 to 1.5 eV": 0.4}, "shares_at_the_fermi_level_percent": {"Sb 5p": 32, "Ni 3d": 30, "Ba 5d": 17, "Pd 4d": 11, "Sb 5s": 3, "the rest": 6}, "states_at_the_fermi_level_per_eV_per_atom_of_its_element": {"Ba 5d": 0.4, "Ni 3d": 0.71, "Pd 4d": 0.25, "Sb 5s": 0.038, "Sb 5p": 0.37}}, "ground_state": {"method": "r²SCAN", "program": "our DFT code", "energy_above_hull_meV_per_atom": 44, "magnetic_order": "none"}, "notes_on_the_results": {"notes": ["Within 1.5 eV of the Fermi level the density of states, per eV and atom and averaged over about 0.1 eV, is highest (2.13) at −1.40 eV. It stays above half of that from −1.53 to −1.27 eV, which reaches beyond those 1.5 eV. Within 1.5 eV of the Fermi level it is lowest (0.35) at the upper end of that range."]}, "run_times": {"this_property": ["Our DFT code, r²SCAN single point with density of states, 2 runs (5 atoms, 8×8×8 k-mesh, 15×15×15 k-mesh for the density of states): 53 to 55 s each on 4 vCPUs (AMD EPYC).", "Of these, the runs added for the analysis of the shells (methods run: r²SCAN) used 3.7 vCPU-minutes.", "Of these, the runs added for the analysis of the Fermi level (methods run: r²SCAN) used 3.5 vCPU-minutes.", "A calculation may also rest on runs that weren't added for it."]}}